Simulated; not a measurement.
{"formula": "Ba5O(PO4)3", "space_group": "P6_3/m", "property": "phonon spectrum", "method": {"name": "harmonic phonons by finite displacements in r²SCAN", "program": "The DFT code for the forces and phonopy 4.13 for the interpolation, with our own scripts for the force constants and sums", "known_error": "In our tests of r²SCAN on magnetic insulators, mostly with a U, the highest optical frequency at Γ, without any longitudinal shift, was typically 1% from the measured one and at worst 35% (17 crystals), and the entropy, which lacks the spins' part, up to 22% too low (4)."}, "notes": ["The force constants are from frozen waves at 4 distinct wavevectors, on a superlattice that is at least 15 Å across.", "The LO–TO splitting is from Born charges and ε∞ found by perturbation theory with PBEsol, on the crystal as relaxed in PBEsol, so the longitudinal modes and the highest frequency are less sure than the rest.", "The sums over the modes are given whether or not the crystal survives to each temperature, and leave out anharmonicity, thermal expansion and the spins' part.", "An instability between the calculated wavevectors could be missed, as could a weak one to a uniform strain.", "The Debye temperature is that of a Debye spectrum with the same mean frequency, and can lie far from the usual one, which rests on the sound waves.", "The dispersion's lines are in the reciprocal axes of the conventional cell, and run from Γ up to the wave that doubles the primitive cell. A point with * is interpolated, which is least sure for the lowest branches, and can make a real mode imaginary. At ζ = 0 the longitudinal modes have their shift for that direction. Only the lowest and the highest modes are listed, and … stands for the rest.", "The remaining notes are on the crystal's structure and ground state.", "Where the moments lie on non-metals, the gap in r²SCAN can be far narrower than a hybrid functional's.", "r²SCAN can choose the wrong magnetic order, or give one to a crystal that really has none."], "values": {"has_imaginary_modes": false, "highest_frequency_cm-1": 1074, "optical_frequencies_at_gamma_cm-1": [33, 45, 48, 48, 50, 50, 63, 63, 68, 68, 69, 69, 74, 74, 79, 79, 86, 86, 87, 97, 100, 109, 112, 113, 113, 119, 121, 121, 122, 122, 129, 131, 131, 133, 133, 135, 135, 136, 147, 154, 154, 155, 155, 163, 163, 163, 165, 166, 172, 172, 178, 181, 186, 186, 186, 193, 193, 193, 196, 209, 209, 213, 214, 214, 216, 307, 307, 310, 310, 399, 401, 401, 402, 402, 421, 421, 422, 430, 430, 435, 442, 545, 545, 546, 551, 551, 553, 553, 556, 560, 560, 560, 570, 570, 573, 574, 575, 580, 580, 926, 926, 926, 927, 928, 928, 994, 994, 995, 995, 998, 1000, 1000, 1004, 1005, 1005, 1006, 1010, 1010, 1025, 1025, 1040, 1040, 1071], "frequencies_at_zone_boundary_cm-1": {"M": [31, 37, 40, 42, 47, 49, 57, 59, 61, 66, 67, 68, 68, 70, 71, 74, 75, 82, 82, 82, 86, 86, 91, 96, 97, 100, 102, 107, 107, 120, 123, 123, 127, 128, 130, 132, 132, 133, 137, 139, 143, 146, 152, 153, 154, 162, 165, 165, 171, 174, 175, 178, 179, 179, 180, 182, 186, 188, 189, 190, 194, 195, 210, 212, 215, 223, 227, 233, 304, 308, 311, 325, 398, 399, 401, 402, 414, 417, 419, 421, 425, 429, 438, 443, 545, 545, 545, 551, 552, 554, 555, 556, 558, 560, 566, 570, 570, 574, 574, 579, 582, 582, 926, 926, 926, 928, 928, 928, 993, 996, 997, 999, 999, 999, 1000, 1005, 1006, 1007, 1012, 1012, 1019, 1020, 1029, 1059, 1062, 1074], "L": [41, 41, 49, 49, 56, 56, 61, 61, 66, 66, 68, 68, 76, 76, 83, 83, 84, 84, 85, 85, 90, 90, 94, 94, 100, 100, 110, 110, 117, 117, 123, 123, 128, 128, 131, 131, 137, 137, 139, 139, 139, 139, 148, 148, 151, 151, 154, 154, 162, 162, 173, 173, 179, 179, 190, 190, 195, 195, 199, 199, 201, 201, 216, 216, 220, 220, 226, 226, 308, 308, 311, 311, 402, 402, 407, 407, 416, 416, 420, 420, 424, 424, 437, 437, 548, 548, 550, 550, 552, 552, 556, 556, 558, 558, 564, 564, 574, 574, 576, 576, 578, 578, 926, 926, 927, 927, 927, 927, 993, 993, 996, 996, 1001, 1001, 1003, 1003, 1007, 1007, 1012, 1012, 1033, 1033, 1046, 1046, 1057, 1057], "A": [45, 45, 45, 45, 49, 49, 57, 57, 57, 57, 74, 74, 74, 74, 84, 84, 84, 84, 86, 86, 96, 96, 100, 100, 108, 108, 108, 108, 112, 112, 124, 124, 124, 124, 130, 130, 138, 138, 138, 138, 143, 143, 149, 149, 151, 151, 151, 151, 163, 163, 169, 169, 169, 169, 193, 193, 196, 196, 196, 196, 212, 212, 214, 214, 214, 214, 230, 230, 309, 309, 309, 309, 402, 402, 402, 402, 419, 419, 424, 424, 424, 424, 432, 432, 549, 549, 549, 549, 554, 554, 554, 554, 556, 556, 571, 571, 574, 574, 575, 575, 575, 575, 926, 926, 927, 927, 927, 927, 993, 993, 993, 993, 1001, 1001, 1001, 1001, 1005, 1005, 1032, 1032, 1032, 1032, 1033, 1033, 1058, 1058]}, "dispersion_cm-1": {"(ζ, 0, 0)": {"ζ = 0": [0, 0, 0, 33, 45, 48, 48, 50, 50, 63, 66, 68, 68, 69, 69, 74, 74, 79, 79, 86, 87, 87, 97, "…", 1025, 1025, 1040, 1068, 1071], "ζ = 1/4*": [21, 22, 36, 38, 43, 51, 51, 55, 57, 64, 65, 65, 67, 67, 69, "…", 1023, 1030, 1047, 1068, 1072], "ζ = 1/2": [31, 37, 40, 42, 47, 49, 57, 59, 61, 66, 67, 68, 68, 70, 71, "…", 1020, 1029, 1059, 1062, 1074]}, "(ζ, ζ, 0)": {"ζ = 0": [0, 0, 0, 33, 45, 48, 48, 50, 50, 63, 66, 68, 68, 69, 69, 74, 74, 79, 79, 86, 87, 87, 97, "…", 1025, 1025, 1040, 1068, 1071], "ζ = 1/3*": [31, 45, 45, 47, 48, 48, 50, 59, 62, 62, 66, 67, 67, 70, 70, 75, 78, 78, 82, 85, 85, 90, "…", 1010, 1010, 1018, 1025, 1025, 1064, 1064, 1069], "ζ = 1/2": [31, 37, 40, 42, 47, 49, 57, 59, 61, 66, 67, 68, 68, 70, 71, "…", 1020, 1029, 1059, 1062, 1074]}, "(0, 0, ζ)": {"ζ = 0": [0, 0, 0, 33, 48, 48, 50, 50, 52, 63, 63, 68, 68, 69, 69, 74, 74, 79, 79, 86, 87, 89, 97, 100, "…", 1025, 1025, 1040, 1040, 1055, 1071], "ζ = 1/4*": [26, 26, 41, 47, 50, 50, 55, 55, 59, 62, 62, 65, 65, 77, 77, 80, 80, 81, 81, 86, 88, 95, 96, "…", 1023, 1035, 1039, 1039, 1058, 1063], "ζ = 1/2": [45, 45, 45, 45, 49, 49, 57, 57, 57, 57, 74, 74, 74, 74, 84, 84, 84, 84, 86, 86, 96, 96, 100, 100, 108, 108, 108, 108, 112, 112, 124, 124, 124, 124, 130, 130, 138, 138, 138, 138, 143, 143, 149, 149, "…", 1001, 1001, 1001, 1001, 1005, 1005, 1032, 1032, 1032, 1032, 1033, 1033, 1058, 1058]}}, "density_of_states": {"bin_width_cm-1": 100, "percent_of_modes": [19, 29, 6, 4, 9, 14, 0, 0, 0, 9, 10]}, "mean_frequency_cm-1": 388, "mean_frequency_by_element_cm-1": {"Ba": 101, "P": 628, "O": 443}, "debye_temperature_of_the_mean_frequency_K": 745, "widest_gap_cm-1": 343, "branch_groups": [{"branches": 68, "range_cm-1": [0, 247], "kinetic_energy_percent": {"O": 48, "Ba": 44}}, {"branches": 4, "range_cm-1": [304, 325], "kinetic_energy_percent": {"O": 93}}, {"branches": 12, "range_cm-1": [398, 443], "kinetic_energy_percent": {"O": 99}}, {"branches": 18, "range_cm-1": [545, 583], "kinetic_energy_percent": {"O": 77, "P": 23}}, {"branches": 6, "range_cm-1": [926, 928], "kinetic_energy_percent": {"O": 100}}, {"branches": 18, "range_cm-1": [992, 1074], "kinetic_energy_percent": {"O": 56, "P": 44}}], "zero_point_energy_meV_per_atom": 72.2, "vibrational_free_energy_meV_per_atom": {"50 K": 72, "100 K": 69, "200 K": 55, "298 K": 33, "600 K": -68, "1000 K": -255}, "vibrational_entropy_J_per_K_mol_atoms": {"50 K": 3.1, "100 K": 8.7, "200 K": 17.7, "298 K": 24.4, "600 K": 38.7, "1000 K": 50.6}, "isochoric_heat_capacity_J_per_K_mol_atoms": {"50 K": 5.6, "100 K": 10.5, "200 K": 15.4, "298 K": 18.3, "600 K": 22.4, "1000 K": 23.9}, "isochoric_specific_heat_at_298_K_J_per_g_K": 0.388, "mean_on_site_force_constant_N_per_m": {"Ba": 105, "P": 980, "O": 280}, "rms_displacement_along_one_axis_at_298_K_Å": {"Ba": 0.098, "P": 0.083, "O": 0.139}, "rms_displacement_along_one_axis_at_0_K_Å": {"Ba": 0.039, "P": 0.043, "O": 0.069}, "rms_displacement_by_axis_at_298_K_Å": {"Ba": {"c": 0.093, "perpendicular to c": 0.101}, "P": {"c": 0.081, "perpendicular to c": 0.084}, "O": {"c": 0.165, "perpendicular to c": 0.125}}}, "structure": {"cell": {"a": 10.25, "c": 7.747}, "sites": [["Ba", "4f", "1/3", "2/3", 0.0007], ["Ba", "6h", 0.02, 0.2662, 0.25], ["P", "6h", 0.4032, 0.367, 0.25], ["O", "2a", 0, 0, 0.25], ["O", "6h", 0.1356, 0.6564, 0.25], ["O", "6h", 0.5445, 0.1223, 0.25], ["O", "12i", 0.0832, 0.349, 0.5877]], "relaxed_in": "r²SCAN", "starting_structure": "a calculated one from the Alexandria database"}, "ground_state": {"method": "r²SCAN", "program": "dft", "energy_above_hull_meV_per_atom": 47, "magnetic_order": "antiferromagnetic"}, "notes_on_the_results": {"notes": ["The optical frequencies at Γ are without the shift of the longitudinal modes, which takes none above the highest.", "The zone's boundary is listed only where a wave doubles the cell. The softest mode there has 82% of its kinetic energy on O and 17% on Ba, and moves the atoms mostly along c. O moves furthest.", "The forces are those of its calculated antiferromagnetic order at 0 K.", "The remaining notes are on the crystal's structure and ground state.", "In rougher runs, whose k-points may differ, another magnetic order lies only 2.7 meV per magnetic atom above the one that is given, and has a gap in r²SCAN that is about 0.3 eV narrower."]}, "run_times": {"this_property": ["r²SCAN single point, 108 runs (spin-polarised): from 24 s (42 atoms, 48 k-points) to 12 min (84 atoms, 24 k-points) on 16 vCPUs, summing to 11 h.", "PBEsol single point (42 atoms, 3×3×3 k-mesh, spin-polarised): 59 s on 4 vCPUs (Intel Xeon).", "PBEsol single point (42 atoms, 80 k-points, spin-polarised): 42 s on 16 vCPUs (Intel Xeon).", "PBEsol relaxation (42 atoms, 36 k-points, spin-polarised, 6 steps): 54 s on 16 vCPUs (Intel Xeon).", "PBEsol single point with band energies, 2 runs (42 atoms, 80 k-points, spin-polarised): 46 s (bands at 11 k-points) and 2.3 min (bands at 51 k-points) on 16 vCPUs (Intel Xeon).", "PBEsol DFPT permittivity and Born charges with their ground state (42 atoms, 80 k-points, further k-points of its own for the field's response, spin-polarised): 10 min on 16 vCPUs (Intel Xeon).", "phonopy, phonon spectrum and thermal properties from given force constants (42 atoms): 12 s on 4 vCPUs (AMD EPYC).", "phonopy, phonon density of states from given force constants (42 atoms): 5 s on 4 vCPUs (AMD EPYC).", "phonopy, phonon dispersion from given force constants (42 atoms): 3 s on 4 vCPUs (AMD EPYC).", "Together these used 177 vCPU-hours."]}}